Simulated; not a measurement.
{"formula": "RbAu(SO4)2", "space_group": "P-1", "property": "Seebeck coefficient against doping and temperature", "of": {"carriers": "holes"}, "method": {"name": "Boltzmann equation at a constant relaxation time, on HSE06's bands with spin–orbit coupling, as our own script fitted them to its levels and r²SCAN's", "program": "The DFT code and BoltzTraP2 26.3.1", "known_error": "In our only tests with gaps over 1 eV in r²SCAN, on three oxides and TiCoSb, whose gaps reach 2.2 eV, it fell short of all 14 measured coefficients, typically by a third. Our checks add no k-points between the lines that a note describes, so a value can occasionally be off by several times what they show, above all where many bands cross near an edge, as in a supercell."}, "notes": ["Each mass is that of one parabolic band with as many holes and the same conductivity or Seebeck coefficient.", "The values without an axis are for grains of all orientations side by side. In so low a symmetry the axes are the conductivity's principal ones, which are found anew at each doping and temperature.", "While one sign of carrier conducts, the coefficient depends on how the relaxation time changes with energy, and not on its length. The second set of values has scattering in proportion to the density of states, which in doped crystals missed measurements by more, nearly always falling short, and sometimes had the wrong sign.", "The highest power factor is sought among the dopings of 10¹⁷ to 10²¹ per cm³ that give the coefficient the carriers' own sign, and leave the Fermi level within 0.5 eV of the gap.", "Doping only moves the Fermi level in the static crystal's bands, which is crude at 10²¹ per cm³. Phonon drag and polarons are left out, and whether the crystal can be so doped or so heated isn't calculated.", "The remaining notes are on the crystal's structure and ground state.", "In our tests on compounds of Rh, Ir, Pd, Pt or Au with oxygen or a halogen, the gap in r²SCAN was typically 30 to 50% narrower than HSE06's, which may itself be too wide."], "structure": {"cell": {"a": 4.221, "b": 5.041, "c": 8.89, "alpha": 78.09, "beta": 89.04, "gamma": 74.19}, "sites": [["Rb", "1a", 0, 0, 0], ["Au", "1g", 0, 0.5, 0.5], ["S", "2i", 0.456, 0.614, 0.7363], ["O", "2i", 0.2162, 0.7369, 0.5951], ["O", "2i", 0.2474, 0.6015, 0.313], ["O", "2i", 0.3226, 0.4498, 0.8604], ["O", "2i", 0.4558, 0.1469, 0.2309]], "relaxed_in": "r²SCAN", "starting_structure": "a measured one from the Crystallography Open Database"}, "values": {"net_doping_per_cm3": [1e+18, 1e+19, 1e+20, 1e+21], "seebeck_coefficient_microvolt_per_K": {"300 K": [650, 452, 258, 95], "600 K": [732, 534, 336, 147], "900 K": [773, 575, 377, 182]}, "seebeck_coefficient_with_scattering_by_density_of_states_microvolt_per_K": {"300 K": [589, 391, 199, 56], "600 K": [683, 485, 289, 111], "900 K": [732, 534, 336, 145]}, "seebeck_coefficient_by_axis_microvolt_per_K": {"best conducting": {"300 K": [662, 464, 272, 107], "600 K": [743, 545, 347, 155], "900 K": [778, 580, 382, 184]}, "second": {"300 K": [622, 424, 228, 58], "600 K": [700, 502, 305, 123], "900 K": [758, 560, 362, 177]}, "third": {"300 K": [636, 438, 244, 67], "600 K": [712, 513, 316, 125], "900 K": [761, 563, 365, 174]}}, "conductivity_over_relaxation_time_1e18_per_ohm_m_s": {"300 K": [0.0083, 0.083, 0.81, 6.5], "600 K": [0.0062, 0.062, 0.61, 5.3], "900 K": [0.0048, 0.048, 0.47, 4.2]}, "conductivity_over_relaxation_time_by_axis_1e18_per_ohm_m_s": {"best conducting": {"300 K": [0.016, 0.16, 1.6, 14], "600 K": [0.013, 0.13, 1.3, 12], "900 K": [0.011, 0.11, 1.0, 9.6]}, "second": {"300 K": [0.0058, 0.057, 0.54, 3.2], "600 K": [0.0033, 0.033, 0.32, 2.3], "900 K": [0.0023, 0.023, 0.22, 1.8]}, "third": {"300 K": [0.0032, 0.032, 0.31, 2.1], "600 K": [0.0021, 0.021, 0.2, 1.5], "900 K": [0.0015, 0.015, 0.14, 1.2]}}, "fermi_level_below_the_valence_band_top_eV": {"300 K": [-0.13, -0.07, -0.01, 0.08], "600 K": [-0.33, -0.21, -0.09, 0.06], "900 K": [-0.54, -0.37, -0.19, 0.01]}, "conductivity_mass_in_electron_masses": {"300 K": [3.4, 3.4, 3.5, 4.4], "600 K": [4.5, 4.5, 4.6, 5.3], "900 K": [5.9, 5.9, 6.0, 6.7]}, "seebeck_mass_in_electron_masses": {"300 K": [3.4, 3.4, 3.4, 3.4], "600 K": [3.2, 3.2, 3.2, 3.0], "900 K": [2.9, 2.9, 2.9, 2.7]}, "highest_power_factor_over_relaxation_time_1e10_W_per_m_K2_s": {"300 K": 7.0, "600 K": 12, "900 K": 14}, "doping_at_that_power_factor_per_cm3": {"300 K": 4e+20, "600 K": 7e+20, "900 K": 1e+21}, "seebeck_coefficient_at_that_power_factor_microvolt_per_K": {"300 K": 156, "600 K": 178, "900 K": 186}, "gap_of_these_bands_eV": 3.52}, "ground_state": {"method": "r²SCAN", "program": "dft", "energy_above_hull_meV_per_atom": 0, "magnetic_order": "none"}, "notes_on_the_results": {"notes": ["The bands are r²SCAN's, corrected by a fit to HSE06's own levels at 55 k-points. Near the edges the fit misses a point that is left out of it by about 6 meV, on average.", "The bands have a gap of 3.52 eV, against a gap of 2.28 eV in r²SCAN with spin–orbit coupling.", "Within 0.3 eV of their top, the valence bands have maxima at the zone-boundary point k = (0.5, 0.5, 0) (one valley) and at the zone-boundary point k = (0.5, 0.5, 0.5) (one valley, 0.23 eV lower). Here k is in the reciprocal axes of the conventional cell. Valleys with a barrier of under 15 meV between them count as one. Where two bands cross, the interpolation can make the crossing look like a valley.", "The sums count the calculated bands' states within 1.2 eV of the band edges, with BoltzTraP2's limit on the Fermi function's argument (fd._FD_XMAX) set to 60. For the second set, our script finds the mean squared velocity at each energy in bins of 0.005 meV, on up to eight randomly shifted k-meshes.", "BoltzTraP2 interpolated the bands from 1,220 k-points that symmetry leaves distinct, and misses further points near the edges by about 1 meV. The crystal's lattice planes lie up to 8.7 Å apart, so each k-point near a band edge was put on a line of 16 across the zone, at right angles to those planes. As a check, the sums were repeated with lines of half as many, and with a Fourier series that is smoother from one line to the next, each time with other random shifts. That changes the given tables of Seebeck coefficients and conductivities by 1% or less, with a coefficient's size taken as at least 86 μV/K and at most 500."]}, "run_times": {"this_property": ["r²SCAN+SOC single point with band energies, 4 runs (12 atoms, 60 k-points): from 12 s (bands at 26 k-points) to 29 s (bands at 101 k-points) on 16 vCPUs (AMD EPYC), summing to 74 s.", "Gaussian-process model of a hybrid's correction to the bands, 3 runs: 1 to 2 s each on 4 vCPUs (AMD EPYC), summing to 4 s.", "HSE06+SOC single point with band energies, 2 runs (12 atoms, 24 k-points, light settings): 55 s (bands at 18 k-points) and 67 s (bands at 23 k-points) on 16 vCPUs (AMD EPYC).", "r²SCAN+SOC single point with band energies, 7 runs (12 atoms, 60 k-points): from 21 s (bands at 152 k-points) to 39 s (bands at 153 k-points) on 16 vCPUs (Intel Xeon), summing to 3.3 min.", "BoltzTraP2, band interpolation and Boltzmann transport, 3 runs (12 atoms, 7 bands): from 14 s (612 irreducible k-points) to 36 s (1,220 irreducible k-points) on 4 vCPUs (AMD EPYC), summing to 74 s.", "BoltzTraP2, band interpolation and search for valleys (12 atoms, 7 bands, 159 irreducible k-points): 3 s on 4 vCPUs (AMD EPYC).", "Together these used 1.8 vCPU-hours."]}}